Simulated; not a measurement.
{"formula": "BaMg2Zn2Ge2", "space_group": "R-3m", "property": "Bader charges", "method": {"name": "r²SCAN, with Bader's analysis of the density", "program": "our DFT code", "known_error": "In our tests on over 100 crystals, our DFT code's and VASP's mean charges of an element differed by 0.01 e in the median, and by about 0.3 e at most, in perchlorates, where our DFT code's match a calculation with all the electrons."}, "notes": ["A Bader charge is not an oxidation state: in a salt it's usually smaller, and in an alloy it also counts how the atoms share the space.", "Our own script averages the atoms' charges, and gives any maximum of the density on a bond between two like atoms of a non-metal or metalloid to those atoms.", "Electrons between the atoms, as in an electride, count as an atom's unless the density has a maximum there."], "values": {"mean_charges_e": {"Ba": 1.22, "Mg": 1.55, "Zn": -0.58, "Ge": -1.57}, "mean_basin_volumes_Å3": {"Ba": 29.6, "Mg": 6.4, "Zn": 21.6, "Ge": 33.5}}, "structure": {"cell": {"a": 4.486, "c": 26.263}, "sites": [["Ba", "3a", 0, 0, 0], ["Mg", "6c", 0, 0, 0.1403], ["Zn", "6c", 0, 0, 0.4476], ["Ge", "6c", 0, 0, 0.2483]], "relaxed_in": "r²SCAN", "starting_structure": "a calculated one from the Alexandria database"}, "ground_state": {"method": "r²SCAN", "program": "our DFT code", "energy_above_hull_meV_per_atom": 102, "magnetic_order": "none"}, "run_times": {"this_property": ["Our DFT code, r²SCAN single point with Bader charges (7 atoms, 722 k-points): 20 s on 4 vCPUs (AMD EPYC)."]}}